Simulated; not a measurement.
{"formula": "Sc3Ga2", "space_group": "I4/mcm", "property": "plasma frequency and Fermi velocity", "method": {"name": "r²SCAN", "program": "The DFT code and BoltzTraP2 26.3.1", "known_error": "In our tests on 28 metals, its plasma frequencies missed the measured ones by 13% in the median and were mostly too high, most of all in the magnets Fe and FeSn, at 1.7 and 2.6 times the measured."}, "notes": ["BoltzTraP2 interpolated the bands from 3349 irreducible k-points. The sums over the Fermi surface are at 300 K, without spin–orbit coupling. The plasma frequency is Drude's, unscreened. All electrons are taken to have one mean free path λ, which isn't calculated. Correlations that make electrons heavier are left out.", "These are the figures of the magnetic order that is given, and can change much with that order."], "caution": "The crystal's structure or ground state is in some doubt; see the notes after the results.", "structure": {"cell": {"a": 10.812, "c": 13.909}, "sites": [["Sc", "8g", 0, 0.5, 0.147], ["Sc", "8h", 0.1694, 0.6694, 0], ["Sc", "32m", 0.0664, 0.2037, 0.136], ["Ga", "4a", 0, 0, 0.25], ["Ga", "4c", 0, 0, 0], ["Ga", "8h", 0.3819, 0.8819, 0], ["Ga", "16l", 0.1769, 0.6769, 0.1997]], "relaxed_in": "r²SCAN", "starting_structure": "a measured one from the Crystallography Open Database"}, "values": {"plasma_frequency_eV": 1.27, "rms_fermi_velocity_1e5_m_per_s": 2.11, "resistivity_times_mean_free_path_1e-16_ohm_m2": 73.8, "lowest_plasma_frequency_eV": 0.88, "highest_plasma_frequency_eV": 1.8, "resistivity_times_mean_free_path_along_best_axis_1e-16_ohm_m2": 39.1, "resistivity_times_mean_free_path_along_worst_axis_1e-16_ohm_m2": 132, "spin_polarisation_of_current_percent": -8}, "ground_state": {"method": "r²SCAN", "program": "dft", "energy_above_hull_meV_per_atom": 0, "magnetic_order": "ferromagnetic", "kind_of_order_is_decided_in_this_method": false}, "notes_on_the_results": {"notes": ["The plasma frequency is 0.88 eV in the ab plane and 1.80 along c, with a root mean square of 1.27.", "The resistivity times λ is 132 × 10⁻¹⁶ Ω m² in the ab plane and 39.1 along c, with a harmonic mean of 73.8.", "The mean plasma frequency is 0.86 eV for the majority spin and 0.93 eV for the minority spin, which add in squares. In these sums the two spins have 0.18 and 0.10 states per eV and atom, with root-mean-square velocities of 1.81 and 2.55 × 10⁵ m/s. With one relaxation time, the current's spin polarisation is 8%, in favour of the minority spin.", "The remaining notes are on the crystal's structure and ground state.", "The magnetic order is undecided, since a rougher run with opposed spins, which are slight within the atomic spheres, ended near or below parallel spins and wasn't followed up. DFT often gives a metal weak moments that the real one lacks, so this one's may not be real."]}, "run_times": {"this_property": ["r²SCAN single point with band energies, 24 runs (40 atoms, 5×5×5 k-mesh, spin-polarised): from 1.7 min (bands at 18 k-points) to 9.1 min (bands at 320 k-points) on 16 vCPUs (AMD EPYC), summing to 2.6 h.", "BoltzTraP2, band interpolation and Boltzmann transport, 6 runs (40 atoms): from 5 s (33 bands, 40 irreducible k-points) to 20 s (33 bands, 1,183 irreducible k-points) on 4 vCPUs, summing to 57 s.", "BoltzTraP2, band interpolation and Boltzmann transport (40 atoms, 33 bands, 3,349 irreducible k-points): 85 s on 32 vCPUs (Intel Xeon).", "Together these used 43 vCPU-hours."]}}